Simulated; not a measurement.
{"formula": "Y3Au4In2", "space_group": "Amm2", "property": "optical response and colour of a metal", "method": {"name": "r²SCAN", "program": "dft", "known_error": "In our tests on 21 metals, its reflectance near 633 nm missed the measured one by 4 percentage points in the median, but by 19 to 28 in copper, TiN and AuAl₂, and in an earlier test by 38 in VN."}, "notes": ["The spectrum is that of independent particles, without local fields or spin–orbit coupling. The free electrons' damping isn't calculated, but taken as 0.1 eV. The transitions between bands are smeared by 0.1 eV, and their lifetimes, which would smooth peaks and dips, are left out.", "A reflectance is a flat surface's at normal incidence, and the colour is that of its mirror reflection in daylight. They and ε are means over polarisations. The film is free-standing and has that mean ε, and the sunlight is AM1.5G. The sphere is far smaller than the wavelength, and a value for a range is a mean over photon energy.", "r²SCAN puts the filled d bands of Au too high, so any transitions from them begin too low, in a true metal by some tenths of an eV.", "The lowest plasmon is taken as the first energy at which ε₁ rises through zero with an ε₂ under 2, or under 5 if that zero is sharp. The strongest peak of energy loss can lie far higher. Over 8 eV ε₁ often grazes zero, so the plasmon can be many eV wide, and another zero could have counted. Its energy hasn't been tested against measurement."], "values": {"unscreened_plasma_energy_of_free_electrons_eV": 3.63, "least_unscreened_plasma_energy_over_polarisations_eV": 2.51, "polarisation_of_plasmon_and_onset": "along a", "lowest_plasmon_eV": 11.72, "interband_onset_eV": null, "reflectance_percent": {"450 nm": 49, "550 nm": 54, "633 nm": 57, "650 nm": 58}, "permittivity_at_633_nm": {"ε1": -2.2, "ε2": 21}, "interband_ε2": {"0.5 eV": 54, "0.75 eV": 32, "1 eV": 24, "1.25 eV": 22, "1.5 eV": 25, "2 eV": 20, "3 eV": 14, "5 eV": 6.8}, "plasmonic_quality_−ε1/ε2_at_633_nm": 0.11, "colour_CIELAB": {"L*": 79, "a*": 0, "b*": 5, "C*": 5}, "sunlight_absorbed_by_an_opaque_piece_percent": 42, "daylight_through_a_10_nm_film_percent": 25, "width_of_hyperbolic_range_eV": 0.0, "absorption_of_a_small_sphere_in_water_um2_per_um3": {"400 to 700 nm": 17, "700 to 1350 nm": 5.3}, "mean_interband_ε2_from_800_to_2500_nm": 29}, "structure": {"cell": {"a": 3.809, "b": 13.352, "c": 7.901}, "sites": [["Y", "2a", 0, 0, 0], ["Y", "4d", 0, 0.187, 0.3697], ["Au", "2a", 0, 0, 0.5849], ["Au", "2b", 0.5, 0, 0.2972], ["Au", "4e", 0.5, 0.1738, 0.0695], ["In", "4e", 0.5, 0.1312, 0.7159]], "relaxed_in": "r²SCAN", "starting_structure": "a calculated one, made by putting other elements into a structure from the Materials Project or the Crystallography Open Database and relaxing it with the learned potential PET-OMat"}, "ground_state": {"method": "r²SCAN", "program": "dft", "energy_above_hull_meV_per_atom": 17, "magnetic_order": "none"}, "notes_on_the_results": {"notes": ["The free electrons' plasma energy is 3.63 eV (5.1 along a, 2.5 along b and 2.7 along c). The plasmon is given for light polarised along a, where the crystal conducts best. With the transitions between bands, the lowest plasmon lies at 11.72 eV, where that polarisation's ε₁ rises through zero and ε₂, with the free electrons' part, is 1.1.", "For light polarised along a, the ε₂ of the transitions between bands is already over 1 at 0.3 eV, the lowest energy that is looked at, so no onset is given. A clear window, in which it stays under 1 just above the plasmon, is looked for only where the plasmon lies under 5 eV.", "At 633 nm, by axis, ε is −6.4 + 14i along a, −1.5 + 26i along b and 1.3 + 22i along c. Depending on the polarisation, it reflects 59% along a, 59% along b and 54% along c, a contrast of 5 points.", "The absorption of a small sphere of it in water has no strong, clear peak between 0.5 and 5 eV, but rises to 71 μm² per μm³ by 5 eV. The sphere's plasmon needs ε₁ near −3.5 and a small ε₂.", "From 0.66 eV to 2.89 eV, ε₁ is negative for one polarisation and positive for another, and that is the widest of several such stretches. But to count as hyperbolic it has to be larger in size than ε₂ in both, and no such range is 0.05 eV wide. Within that stretch it comes nearest at 1.00 eV, where ε is −24 + 17i along a, 3.8 + 31i along b and 12 + 28i along c."]}, "run_times": {"this_property": ["r²SCAN single point with independent-particle optics (9 atoms, 288 k-points, 72-point k-mesh for the optics, 142 bands, k·p interpolation between the k-points): 1.9 min on 4 vCPUs (AMD EPYC)."]}}